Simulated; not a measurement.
{"formula": "SrCa2O3", "space_group": "P-3m1", "property": "point defect", "of": {"defect": "Ni on Ca's site"}, "method": {"name": "r²SCAN supercell at one k-point, searched from several starting structures in PBEsol, corrected for its size, and set against HSE06's band edges", "program": "VASP 6.6.1, with our DFT code for the band edges and the permittivity, and pydefect 0.10.1 for the correction", "known_error": "Twenty-nine levels of Ti to Cu, nearly all in tetrahedral semiconductors, were 0.2 eV from measured ones on average, but both in gaps of over 3.5 eV were 0.8 too high; formation energies were 0.5 eV off for Schottky and Frenkel pairs, nearly all in halides, and a like calculation of neutral oxygen vacancies was 0.8 eV off."}, "notes": ["Charges from +2 to −2 were calculated, in a supercell of 54 atoms whose images lie 10.4 Å apart. There, at one mean-value k-point, away from Γ, VASP relaxed 27 defect structures with PBEsol, and then, with r²SCAN, the best at each charge that the defect held. A relaxation stops, often at its first step in the second functional, once it is predicted to gain under 4 meV more in the first or 8 meV in the second, and that gain is counted. One that runs out of steps may have up to 50 meV left. The size correction (after Kumagai and Oba) uses a static permittivity of 15.2 to 15.3 by axis.", "Where Ni has a partly filled d or f shell, its levels are less sure, since r²SCAN misplaces such a shell.", "The remaining notes are on the crystal's structure and ground state.", "The gap in r²SCAN is typically 20 to 30% too narrow, by our tests."], "caution": "Some of these results are doubtful; see the notes after them.", "structure": {"cell": {"a": 3.474, "c": 8.536}, "sites": [["Sr", "1a", 0, 0, 0], ["Ca", "2d", "1/3", "2/3", 0.3401], ["O", "1b", 0, 0, 0.5], ["O", "2d", "1/3", "2/3", 0.8198]], "relaxed_in": "r²SCAN", "starting_structure": "a calculated one from the Open Quantum Materials Database"}, "values": {"host_band_gap_eV": 5.0, "stable_charges": [2, 1, 0, -1, -2], "transition_levels": [{"charges": "+2/+1", "above_valence_band_eV": 0.67, "below_conduction_band_eV": 4.33}, {"charges": "+1/0", "above_valence_band_eV": 1.02, "below_conduction_band_eV": 3.98}, {"charges": "0/-1", "above_valence_band_eV": 3.75, "below_conduction_band_eV": 1.26}, {"charges": "-1/-2", "above_valence_band_eV": 4.5, "below_conduction_band_eV": 0.5}], "formation_energy_with_fermi_level_at_valence_band_top_eV": {"+2": -0.45, "+1": 0.21, "0": 1.23, "-1": 4.98, "-2": 9.48}, "formation_energy_with_fermi_level_in_mid_gap_eV": 1.23, "growth_for_these_energies": {"favours_the_defect": "most", "chemical_potentials_from_elements_at_0_K_eV": {"Ni": -1.06, "Ca": -5.01}, "in_equilibrium_with": ["the phases into which the crystal would decompose, in its place", "solid CaO from the Materials Project", "solid SrO from the Materials Project", "solid Sr₂NiO₃ (structure by analogy)"]}, "unpaired_electrons": {"+2": 0, "+1": 1, "0": 2, "-1": 1, "-2": 0}, "capture_of_a_carrier": {"charge_before": -1, "captures": "hole", "zero_phonon_line_eV": 3.75, "relaxation_energy_eV": 1.68, "mean_phonon_energy_meV": 32, "huang_rhys_factor": 52.1, "classical_barrier_to_nonradiative_capture_eV": 0.63, "emission_peak_if_radiative_eV": 2.06, "emission_width_at_300_K_eV": 0.74}}, "ground_state": {"method": "r²SCAN", "program": "our DFT code", "energy_above_hull_meV_per_atom": 25, "magnetic_order": "none"}, "notes_on_the_results": {"notes": ["Aligned by the mean electrostatic potential, HSE06's valence-band top lies 0.73 eV below r²SCAN's, and its conduction-band bottom 0.35 eV above r²SCAN's, whose gap is 3.92 eV with the supercell's settings. Unless it is said below, a deep level stays put while those edges move, so its depth changes by that edge's shift.", "At a charge of 0, with two unpaired electrons and 83% of the atoms' spin on one Ni, it has 6 O at 2.31 to 2.39 Å, where Ca had 6 O at 2.43 Å. At a charge of −1, with one unpaired electron and 90% of the atoms' spin on one Ni, it has 3 O at 1.94 to 2.57 Å, where Ca had 6 O at 2.43 Å (of which 3 O are now 2.93 to 3.19 Å away), and lies 0.8 Å off the site. At a charge of +1, with one unpaired electron and 72% of the atoms' spin on one Ni, it has 6 O at 2.01 to 2.52 Å, where Ca had 6 O at 2.43 Å. At a charge of +2, it has 6 O at 2.02 to 2.06 Å, where Ca had 6 O at 2.43 Å. At a charge of −2, it has 2 O at 1.92 Å, where Ca had 6 O at 2.43 Å (of which 4 O are now 2.92 to 3.59 Å away), and lies 1.1 Å off the site.", "These energies put the crystal 25 meV per atom above its competing phases of other formulas, which is within the functional's error, so it is taken as level with them, which narrows the chemical potentials' range or fixes them.", "At a charge of −1 the defect can capture a hole from the valence-band top, which frees 3.75 eV. The atoms then move, by 6.6 amu^½ Å in mass-weighted distance, and give 1.68 eV to phonons, so the emission peaks at 2.06 eV. Of that relaxation, 0.46 eV is the correction for the cell's size, mostly for the ions' polarisation beyond it. The motion and its forces are only those within the cell. By the forces that set off that motion, the phonons' mean energy is 32 meV, and so the Huang–Rhys factor is 52. That makes the band 0.55 eV wide at half its height in the cold, and 0.74 eV at 300 K. The two states' parabolas cross 0.63 eV up, which is the classical barrier to capture without light. Any error in HSE06's gap passes into these energies. Stiff modes rule the phonons' mean energy, so the Huang–Rhys factor is a lower bound. This isn't the light of a transition within Ni's own d or f shells, which wasn't calculated. The hole is taken from its band's edge, though by this method it first traps itself in this crystal, by perhaps 0.26 eV, which would lower the zero-phonon line by as much. In our tests in GaN, this method's emission peaks were 0.15 to 0.9 eV too low.", "O₂ is taken as no richer than at 1000 K and 1 bar, and all else is at 0 K. With the Fermi level less than 0.23 eV above the valence-band top, or less than 0.26 eV below the conduction-band bottom, its energy is below zero, so it would form until it had pushed the Fermi level back.", "The level (+2/+1) lies inside r²SCAN's own valence band, and would leave the gap if it moved with that edge to HSE06's. An electron that might trap itself beside it wasn't sought. Only the nearest neighbours are listed, so longer bonds may be left out. HSE06 often makes so wide a gap too narrow, by a few tenths of an eV or, in the widest, by over 2 eV, so levels may lie further from one edge or both than is given, and one just inside the true gap may be missed. The edges' error also passes into the formation energies of charged states, and of those with a shallow or localised carrier."]}, "run_times": {"this_property": ["Our DFT code, r²SCAN single point (6 atoms, 144 k-points): 4 s on 4 vCPUs (AMD EPYC).", "Our DFT code, HSE06 single point with band energies (6 atoms, 81 k-points, bands at 1 k-point): 15 s on 16 vCPUs (AMD EPYC).", "Our DFT code, r²SCAN single point with band energies (6 atoms, 243 k-points, bands at 4 k-points): 5 s on 4 vCPUs (AMD EPYC).", "Our DFT code, r²SCAN DFPT Γ-point phonons, permittivity and Born charges with their ground state (6 atoms, 144 k-points, further k-points of its own for the field's response): 31 s on 4 vCPUs (AMD EPYC).", "pydefect, finite-size charge corrections, 28 runs: 2 s each on 4 vCPUs (AMD EPYC), summing to 56 s.", "Its runs, timed or not, include those on the perfect crystal, and any on an element, but not those behind its hull of competing phases."]}}